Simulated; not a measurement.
{"formula": "Sc2PtSi2", "space_group": "P4/mbm", "property": "relaxed structure and formation energy", "method": {"name": "r²SCAN", "program": "dft", "known_error": "On alloys and other crystals with few anions or none in our tests, it missed measured formation enthalpies by 0.05 eV per atom and volumes by 1.5% on average. Its competing phases and elements may have used one too. Put on one zero, their energies agreed within 0.13 meV per atom in nine of ten, but about one magnetic run in fifty ended in another state."}, "notes": ["A learned potential took the relaxation's first steps, and DFT finished it. No distortion of lower symmetry was looked for, except any that an order of spins or orbitals brings, so the crystal may be unstable against one.", "The values with spin–orbit coupling rest on a further run, with no atom moved. All the others leave it out.", "The hull is built from a list of measured and predicted phases of these elements, in the same method. Most of those were relaxed by a learned potential and then loosely by DFT, which in a few left the potential's cell as it was.", "In our tests the cohesive energies of 22 transition metals missed by 0.4 eV per atom on average, and a compound carries its elements' errors in proportion.", "The states at the Fermi level are averaged over about 0.1 eV.", "The formation energy is relative to hcp Sc (ferromagnetic in r²SCAN, unlike the real metal; the moments lower that metal by about 40 meV per Sc atom), fcc Pt and diamond Si.", "Our list of phases has no other structure of this formula, so none was compared."], "values": {"formation_energy_eV_per_atom": -1.12, "energy_above_hull_meV_per_atom": 2, "cohesive_energy_eV_per_atom": 5.73, "band_gap_eV": 0.0, "states_at_fermi_level_per_eV_per_atom": 0.37, "unenhanced_sommerfeld_coefficient_mJ_per_K2_per_mol_of_atoms": 0.88, "density_g_per_cm3": 6.77, "volume_Å3_per_atom": 16.73, "magnetic_order": "none", "formation_energy_with_spin_orbit_eV_per_atom": -1.116, "band_gap_with_spin_orbit_eV": 0.0, "states_at_fermi_level_with_spin_orbit_per_eV_per_atom": 0.37, "dimensions_of_bonding": 3, "is_polar": false, "nearest_neighbours_Å": {"Si–Si": 2.4, "Pt–Si": 2.45, "Sc–Si": 2.73}, "neighbours": {"Sc": "6 Si (2 at 2.73 and 4 at 2.87 Å), 5 Sc (1 at 3.04 and 4 at 3.29 Å) and 4 Pt at 3.15 Å", "Pt": "4 Si at 2.45 Å and 8 Sc at 3.15 Å [cuboctahedron]", "Si": "1 Si at 2.40 Å, 2 Pt at 2.45 Å and 6 Sc (2 at 2.73 and 4 at 2.87 Å)"}, "lowest_mixture_of_other_formulas": [{"formula": "Sc3PtSi3", "space_group": "Pnma", "share_of_atoms": 0.7, "formation_energy_eV_per_atom": -1.056, "structure_is_from": "the Materials Project"}, {"formula": "ScPtSi", "space_group": "Pnma", "share_of_atoms": 0.3, "formation_energy_eV_per_atom": -1.272, "structure_is_from": "the Materials Project"}], "energy_above_that_mixture_meV_per_atom": 2}, "structure": {"cell": {"a": 6.282, "c": 4.24}, "sites": [["Sc", "4g", 0.1709, 0.6709, 0], ["Pt", "2b", 0, 0, 0.5], ["Si", "4h", 0.3652, 0.8652, 0.5]], "relaxed_in": "r²SCAN", "before_relaxation": {"source": "a calculated one from the Open Quantum Materials Database", "space_group": "P4/mbm", "cell": {"a": 6.318, "c": 4.231}, "sites": [["Sc", "4g", 0.1706, 0.6706, 0], ["Pt", "2b", 0, 0, 0.5], ["Si", "4h", 0.3654, 0.8654, 0.5]]}}, "notes_on_the_results": {"notes": ["The relaxed crystal is itself among the listed phases, one from OQMD.", "No lower state came from starting with parallel spins."]}, "run_times": {"relaxation_and_ground_state": ["The learned potential PET-MAD, first guess at the structure, which DFT may not use (10 atoms): 11 s on 4 vCPUs (Intel Xeon).", "r²SCAN single point, 5 runs (10 atoms): from 8 s (54 k-points, spin-polarised) to 15 s (180 k-points, spin-polarised, light settings) on 4 vCPUs (AMD EPYC), summing to 54 s.", "r²SCAN relaxation (10 atoms, 216 k-points, 5 steps): 14 s on 4 vCPUs (AMD EPYC).", "r²SCAN single point with band energies (10 atoms, 300 k-points, bands at 153 k-points): 11 s on 16 vCPUs (AMD EPYC).", "r²SCAN single point with density of states (10 atoms, 175 k-points, 1,400-point k-mesh for the density of states): 6 s on 16 vCPUs (AMD EPYC).", "r²SCAN+SOC single point with density of states (10 atoms, 175 k-points, 1,400-point k-mesh for the density of states): 19 s on 16 vCPUs (AMD EPYC).", "Together these used 15 vCPU-minutes."]}}